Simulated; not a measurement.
{"formula": "Cs5GaBr6", "space_group": "C2/m", "property": "refractive index and optical absorption", "method": {"name": "r²SCAN+rVV10 by independent particles, moved to HSE06's gap, without excitons, local fields, phonons or spin–orbit coupling", "program": "dft", "known_error": "In our tests on 54 crystals with direct gaps over 1.2 eV, it missed the refractive index measured below the gap by 3% on average, while Abbe numbers were about a quarter too high, and absorption near the edge was often only half the measured."}, "notes": ["The onsets rest on HSE06's gap, which is too narrow in such halides, and leave out excitons, which lower a real edge and so take back part of that error. In our tests on five, that gap lay from 1.5 eV under the measured edge of absorption to 0.3 above it.", "Coordinates of k are in the reciprocal axes of the conventional cell.", "The remaining notes are on the crystal's structure and ground state.", "The gap of a halide in r²SCAN+rVV10 is typically 25 to 35% too narrow, by our tests."], "structure": {"cell": {"a": 8.655, "b": 14.95, "c": 8.624, "beta": 109.61}, "sites": [["Cs", "2a", 0, 0, 0], ["Cs", "4g", 0, 0.3266, 0], ["Cs", "4h", 0, 0.1645, 0.5], ["Ga", "2d", 0, 0.5, 0.5], ["Br", "4i", 0.2739, 0, 0.7405], ["Br", "8j", 0.2304, 0.3461, 0.7324]], "relaxed_in": "r²SCAN+rVV10", "starting_structure": "a calculated one from the Alexandria database"}, "values": {"refractive_index_at_long_wavelengths": 1.72, "electronic_permittivity": 2.95, "refractive_index_at_589_nm": 1.76, "birefringence_at_long_wavelengths": 0.003, "birefringence_at_589_nm": 0.003, "abbe_number": 26, "onset_of_direct_absorption_at_1_per_μm_eV": 4.91, "onset_above_band_gap_eV": 0.01, "onset_of_direct_absorption_at_10_per_μm_eV": 4.99, "direct_absorption_at_589_nm_per_μm": 0, "efficiency_of_an_ideal_solar_cell_0.5_μm_thick_by_direct_absorption_percent": 0.0}, "ground_state": {"method": "r²SCAN+rVV10", "program": "dft", "energy_above_hull_meV_per_atom": 103, "magnetic_order": "none"}, "notes_on_the_results": {"notes": ["Every transition is moved up by 0.58 eV, which makes the least direct gap 4.91 eV, as in HSE06. That is also its band gap.", "The transition across r²SCAN+rVV10's least direct gap, at the zone-boundary point k = (0, 0, 0.5), is allowed: its Kane energy 2|p|²/m is 1.79 eV, as a mean over polarisations.", "The polarisations' onsets lie close together: their spread, from where one reaches 1 per μm to where all do, is 0.08 eV.", "Up to 12 eV, the mean ε₂, smoothed by 0.1 eV, has peaks of 3.1 at 5.3 eV, 5.7 at 6.3 eV and 3.5 at 9.4 eV."]}, "run_times": {"this_property": ["HSE06 single point with band energies (12 atoms, 18 k-points, bands at 7 k-points): 31 s on 16 vCPUs (Intel Xeon).", "r²SCAN+rVV10 single point with independent-particle optics (12 atoms, 36 k-points, 137 bands, k·p interpolation between the k-points): 2.3 min on 4 vCPUs (Intel Xeon).", "r²SCAN+rVV10 single point with independent-particle optics (12 atoms, 36 k-points, 1 k-point for the optics, 39 empty bands): 79 s on 4 vCPUs (Intel Xeon).", "Together these used 23 vCPU-minutes."]}}